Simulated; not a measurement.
{"subject": "A step of wet etching: the Si–Ge bond of SiH(GeH₃)F–GeH₃, attacked in water by OH⁻, with 3 further water molecules", "context": "The cluster is a free molecule that stands for one site of SiGe, with no lattice to hold it. The etchant is met in TMAH, KOH and ammonia baths. Clusters and etchants are crossed systematically, so this needn't be a workable etch, and one step's rate isn't a film's etch rate.", "cluster_smiles": "F[SiH:1]([GeH3])[GeH3:2]", "etchant_smiles": "[OH-:3]", "numbered_atoms": "1 is the centre, 2 leaves it, and 3 or an atom like it attacks. Protons on N, O, S and halogens are free to move, so the names are of the starting forms.", "total_charge": -1, "method": {"search": "A learned potential (OrbMol-v2), with a correction for the solvent that we fitted to DFT, searched at random for the complexes, intermediates and saddles, with protons passing directly or by way of the other molecules. It kept only paths on which the named etchant breaks the named bond, though a water may bind the centre too, and which leave the cluster's other bonds whole. So an attack by another of the molecules, on another bond or on a capping group may be faster. Most of that search ran on a quicker network that we taught to copy the potential, which then refined the lowest. All structures are closed shells, so no path by way of radicals, or of the solid's own electrons and holes, was searched.", "structures_and_vibrations": "B3LYP-D4 in PySCF, in a C-PCM continuum of water with SMD's radii (but at least 2 Å for metals), then converged the lowest candidates, followed each saddle downhill to both its ends by relaxations in short steps, and gave the vibrations, by differences of its forces. Its basis is def2-SVP on H to F, and def2-TZVP on heavier atoms without the main groups' f functions, with diffuse functions on N, chalcogens and halogens. Every structure, vibration and energy here is from DFT or beyond. ", "energies": "Final energies are single points by PySCF, in the def2-TZVPD basis with density fitting, in SMD's continuum of water at 25 °C, with SMD18's radii for Br and I and at least 2 Å for each metal. Elements past Kr have def2's scalar-relativistic core potentials, and there is no other relativity, no spin–orbit coupling and no counterpoise correction. The second continuum is C-PCM, with 1.2 times the van der Waals radii (1.32 Å for H, and at least 2.4 Å for metals) and no surface tensions. The values in a vacuum are on the same structures. There most ions with two or more negative charges don't bind their last electrons, which only the basis holds in. CCSD(T) is a composite estimate of its basis limit in a vacuum, with ωB97M-V's solvation energy added: Hartree–Fock in quadruple zeta, MP2's correlation extrapolated from triple and quadruple zeta (both by PySCF), and Psi4's DLPNO-CCSD(T) less its local MP2 in triple zeta, with its normal cut-offs, but for a tight one on pairs and looser ones on triples. The bases are jun-cc-pV(n+d)Z for H, B to F and Al to Cl, cc-pwCVnZ for the d block, and aug-cc-pwCVnZ less its highest diffuse shell for the heavier p block, with core potentials from Cu on. The d block's outer cores and the heavier p block's d shells are correlated, and other cores are frozen. On 14 small reactions of ours, the local approximation was 0.014 eV (0.6% of their mean size) from canonical CCSD(T) on average, and at most 0.04 eV (3%), and bound every complex a little too weakly.", "charges_and_bond_orders": "Charges, Wiberg's bond orders (both in intrinsic atomic orbitals) and frontier levels are ωB97M-V's in SMD. Atoms are numbered by their lines in that point's own structure, and angles are in degrees.", "free_energies": "A free energy adds to each method's energy the zero-point and thermal terms of a rigid rotor and harmonic oscillator, with Grimme's free-rotor entropy for soft modes, at 1 mol/L. Each state is the lowest arrangement that was found for it, with no symmetry number or entropy of conformers, so values are for one bond. Changes of conformer and of hydrogen bonds, the moves of protons away from an intermediate's centre or within the reactants' and products' complexes, and a metal's uptake of water are all taken to be fast.", "barriers_and_rates": "The barrier is the largest rise in free energy along the path, from the separate reactants, their complex, or any intermediate that is reached before that rise's top. B3LYP-D4, with estimated thermal terms, judges which minima off the path are so reached. But where such a minimum seemed deep enough to raise the barrier, and its way in lay within about 30 kJ/mol of that top, ωB97M-V at 25 °C settles it for all methods. Every method's barrier is along the path that is lowest by ωB97M-V, which needn't be its own lowest. Rates are Eyring's, with no tunnelling or recrossing. The continuum is that of pure water at 25 °C at every temperature, which is a rough stand-in for a hot or concentrated bath, and its own entropy is counted in the energy. Bringing molecules together costs a gas's entropy here, so a barrier from the separate reactants probably grows too fast with temperature, by roughly 15 kJ/mol in 100 K, and these rates give no reliable activation energy."}, "known_errors": "These calculations missed their check against measurements, in every method. On 31 measured rates of molecules in water, ωB97M-V's barriers are 13 kJ/mol (17%) off on average, which is over a hundredfold in rate. It orders 49 of 53 clearly different pairs of molecules' rates rightly, but its differences are about as far off as the measured ones are large. Against 19 etch rates of Si, Ge and their compounds, each taken as one site's barrier, it's 27 kJ/mol (30%) off, and orders only 16 of 21 clear pairs rightly, so it doesn't predict selectivities. Its 22 activation energies are 30 kJ/mol (51%) too low on average. No molecule tested an oxidation, fluoride's attack on Si, or any bond of Si or Ge but Si–O, and nothing tested HfO₂, ZrO₂, a low-k film or any III–V compound but AlN. For bonds of Ge, ωB97M-V rightly makes SiGe slower than Si in TMAH, but with a barrier 40 kJ/mol (46%) too high. That of Ge in H₂O₂ is 57 (83%) too high, which wrongly makes it slower than Si there, though it really etches far faster. Water's own path also runs in such a bath, so a barrier above water's doesn't mean that this etchant slows the step. In our own tests, three new searches in place of the one, with an earlier and less thorough way of following them up, moved 102 barriers by 4 kJ/mol (6%) on average, 13 of them by over 10, and by at most 26. Converging and vibrating the structures again in a triple-zeta basis on every atom moved 21 smaller cases' barriers by 1.2 kJ/mol (1.4%) on average, and by at most 4. The forces leave out the grid's response. Adding it, on a finer grid, moved 34 structures' free energies by 0.3 kJ/mol on average (0.4% of a typical barrier), and by at most 3.", "separate_reactants": {"about": "The zero of every level is the cluster alone at 1 mol/L, and the etchant together with its waters at 1 mol/L, each in the continuum.", "cluster": {"centre": "Si2", "centre's_charge": 0.81, "centre's_neighbours": [{"atoms": "Si2–Ge4", "group": "GeH₃, which leaves", "length_ang": 2.393, "bond_order": 0.97, "charge": 0.21}, {"atoms": "Si2–F1", "group": "F", "length_ang": 1.648, "bond_order": 0.59, "charge": -0.6, "hydrogen_bonds_accepted": 0, "angle_from_the_leaving_atom": 108}, {"atoms": "Si2–Ge3", "group": "GeH₃", "length_ang": 2.392, "bond_order": 0.97, "charge": 0.21, "angle_from_the_leaving_atom": 114}, {"atoms": "Si2–H5", "group": "H", "length_ang": 1.486, "bond_order": 0.92, "charge": -0.15, "angle_from_the_leaving_atom": 111}], "highest_filled_eV": -9.451, "lowest_empty_eV": 0.925}, "etchant_with_its_waters": {"molecules": "OH⁻ + 3 H₂O", "highest_filled_eV": -9.85}}, "mechanism": "associative: the centre takes a new group, and the bond breaks afterwards", "lowest_path_found": [{"point": "saddle 1", "what": "Between the two ends of its descents, Si2–O7 forms, H17 moves from O5 to O6 and H20 moves from O7 to O5.", "unstable_mode_per_cm": "740i", "that_mode_mostly_changes": ["O6–H17", "O5–H17"], "free_energy_at_25_C_kJ_per_mol": {"ωB97M-V": 32.5, "PBE0-D3(BJ)": 34.5, "r²SCAN-D4": 28.6, "LC-ωPBE-D3(BJ)": 35.3, "ωB97M-V in C-PCM": 29.3}, "energy_without_thermal_terms_by_ωB97M-V_kJ_per_mol": -24.3, "centre": "Si2", "centre's_charge": 0.8, "centre's_neighbours": [{"atoms": "Si2–Ge4", "group": "GeH₃, which leaves", "length_ang": 2.389, "bond_order": 0.96, "charge": 0.2}, {"atoms": "Si2–F1", "group": "F", "length_ang": 1.68, "bond_order": 0.53, "charge": -0.63, "hydrogen_bonds_accepted": 0, "angle_from_the_leaving_atom": 103}, {"atoms": "Si2–Ge3", "group": "GeH₃", "length_ang": 2.387, "bond_order": 0.96, "charge": 0.21, "angle_from_the_leaving_atom": 117}, {"atoms": "Si2–O7", "group": "OH₂", "length_ang": 2.49, "bond_order": 0.15, "charge": -0.76, "hydrogen_bonds_accepted": 1, "angle_from_the_leaving_atom": 81}, {"atoms": "Si2–H9", "group": "H", "length_ang": 1.479, "bond_order": 0.92, "charge": -0.15, "angle_from_the_leaving_atom": 115}], "other_changing_bonds": [{"atoms": "O5–H17", "length_ang": 1.167, "bond_order": 0.48}, {"atoms": "O5–H20", "length_ang": 1.568, "bond_order": 0.18}, {"atoms": "O6–H17", "length_ang": 1.269, "bond_order": 0.39}, {"atoms": "O7–H20", "length_ang": 1.021, "bond_order": 0.67}]}, {"point": "intermediate 1", "what": "an adduct", "molecules": "Ge₂SiH₈OF⁻ + 3 H₂O", "free_energy_at_25_C_kJ_per_mol": {"ωB97M-V": -25.6, "PBE0-D3(BJ)": -18.5, "r²SCAN-D4": -23.2, "LC-ωPBE-D3(BJ)": -14.8, "ωB97M-V in C-PCM": -32.8}, "energy_without_thermal_terms_by_ωB97M-V_kJ_per_mol": -100.3, "centre": "Si2", "centre's_charge": 1.0, "centre's_neighbours": [{"atoms": "Si2–Ge4", "group": "GeH₃, which leaves", "length_ang": 2.525, "bond_order": 0.75, "charge": -0.0}, {"atoms": "Si2–F1", "group": "F", "length_ang": 1.799, "bond_order": 0.38, "charge": -0.66, "hydrogen_bonds_accepted": 1, "angle_from_the_leaving_atom": 176}, {"atoms": "Si2–Ge3", "group": "GeH₃", "length_ang": 2.408, "bond_order": 0.9, "charge": 0.12, "angle_from_the_leaving_atom": 92}, {"atoms": "Si2–O5", "group": "OH", "length_ang": 1.71, "bond_order": 0.67, "charge": -0.87, "hydrogen_bonds_accepted": 1, "angle_from_the_leaving_atom": 88}, {"atoms": "Si2–H9", "group": "H", "length_ang": 1.492, "bond_order": 0.86, "charge": -0.2, "angle_from_the_leaving_atom": 91}]}, {"point": "saddle 2", "what": "Between the two ends of its descents, Si2–Ge4 breaks.", "unstable_mode_per_cm": "57i", "that_mode_mostly_changes": ["Si2–Ge4"], "free_energy_at_25_C_kJ_per_mol": {"ωB97M-V": -15.4, "PBE0-D3(BJ)": -7.6, "r²SCAN-D4": -12.1, "LC-ωPBE-D3(BJ)": 7.6, "ωB97M-V in C-PCM": -26.9}, "energy_without_thermal_terms_by_ωB97M-V_kJ_per_mol": -89.4, "centre": "Si2", "centre's_charge": 1.2, "centre's_neighbours": [{"atoms": "Si2–Ge4", "group": "GeH₃, which leaves", "length_ang": 3.019, "bond_order": 0.33, "charge": -0.27}, {"atoms": "Si2–F1", "group": "F", "length_ang": 1.684, "bond_order": 0.51, "charge": -0.64, "hydrogen_bonds_accepted": 0, "angle_from_the_leaving_atom": 175}, {"atoms": "Si2–Ge3", "group": "GeH₃", "length_ang": 2.377, "bond_order": 0.93, "charge": 0.16, "angle_from_the_leaving_atom": 82}, {"atoms": "Si2–O7", "group": "OH", "length_ang": 1.663, "bond_order": 0.74, "charge": -0.9, "hydrogen_bonds_accepted": 1, "angle_from_the_leaving_atom": 85}, {"atoms": "Si2–H9", "group": "H", "length_ang": 1.477, "bond_order": 0.87, "charge": -0.19, "angle_from_the_leaving_atom": 78}]}, {"point": "intermediate 2", "what": "an intermediate with the bond broken and a new group on the centre", "molecules": "GeSiH₅OF + GeH₃⁻ + 3 H₂O", "free_energy_at_25_C_kJ_per_mol": {"ωB97M-V": -24.9, "PBE0-D3(BJ)": -13.0, "r²SCAN-D4": -19.7, "LC-ωPBE-D3(BJ)": 0.3, "ωB97M-V in C-PCM": -34.2}, "energy_without_thermal_terms_by_ωB97M-V_kJ_per_mol": -93.3, "centre": "Si2", "centre's_charge": 1.31, "centre's_neighbours": [{"atoms": "Si2–Ge4", "group": "GeH₃, which leaves", "length_ang": 4.169, "bond_order": 0, "charge": -0.41}, {"atoms": "Si2–F1", "group": "F", "length_ang": 1.639, "bond_order": 0.6, "charge": -0.6, "hydrogen_bonds_accepted": 0, "angle_from_the_leaving_atom": 154}, {"atoms": "Si2–Ge3", "group": "GeH₃", "length_ang": 2.392, "bond_order": 0.93, "charge": 0.15, "angle_from_the_leaving_atom": 72}, {"atoms": "Si2–O5", "group": "OH", "length_ang": 1.638, "bond_order": 0.8, "charge": -0.91, "hydrogen_bonds_accepted": 1, "angle_from_the_leaving_atom": 96}, {"atoms": "Si2–H9", "group": "H", "length_ang": 1.475, "bond_order": 0.89, "charge": -0.18, "angle_from_the_leaving_atom": 57}]}, {"point": "saddle 3", "what": "Between the two ends of its descents, H18 moves from O6 to Ge4.", "unstable_mode_per_cm": "1171i", "that_mode_mostly_changes": ["O6–H18", "Ge4–H18"], "free_energy_at_25_C_kJ_per_mol": {"ωB97M-V": -17.2, "PBE0-D3(BJ)": -12.3, "r²SCAN-D4": -25.8, "LC-ωPBE-D3(BJ)": 0.4, "ωB97M-V in C-PCM": -26.6}, "energy_without_thermal_terms_by_ωB97M-V_kJ_per_mol": -69.1, "centre": "Si2", "centre's_charge": 1.29, "centre's_neighbours": [{"atoms": "Si2–Ge4", "group": "GeH₃, which leaves", "length_ang": 4.138, "bond_order": 0, "charge": -0.14}, {"atoms": "Si2–F1", "group": "F", "length_ang": 1.643, "bond_order": 0.58, "charge": -0.6, "hydrogen_bonds_accepted": 0, "angle_from_the_leaving_atom": 104}, {"atoms": "Si2–Ge3", "group": "GeH₃", "length_ang": 2.389, "bond_order": 0.94, "charge": 0.16, "angle_from_the_leaving_atom": 145}, {"atoms": "Si2–O6", "group": "OH", "length_ang": 1.619, "bond_order": 0.86, "charge": -0.94, "hydrogen_bonds_accepted": 2, "angle_from_the_leaving_atom": 40}, {"atoms": "Si2–H9", "group": "H", "length_ang": 1.486, "bond_order": 0.87, "charge": -0.2, "angle_from_the_leaving_atom": 75}], "other_changing_bonds": [{"atoms": "Ge4–H18", "length_ang": 1.867, "bond_order": 0.52}, {"atoms": "O6–H18", "length_ang": 1.224, "bond_order": 0.4}]}, {"point": "the products' complex", "molecules": "GeSiH₄OF⁻ + GeH₄ + 3 H₂O", "free_energy_at_25_C_kJ_per_mol": {"ωB97M-V": -102.4, "PBE0-D3(BJ)": -84.1, "r²SCAN-D4": -97.6, "LC-ωPBE-D3(BJ)": -92.0, "ωB97M-V in C-PCM": -105.1}, "energy_without_thermal_terms_by_ωB97M-V_kJ_per_mol": -161.8, "centre": "Si2", "centre's_charge": 1.31, "centre's_neighbours": [{"atoms": "Si2–Ge4", "group": "GeH₄, which leaves", "length_ang": 4.236, "bond_order": 0, "charge": 0.38}, {"atoms": "Si2–F1", "group": "F", "length_ang": 1.655, "bond_order": 0.56, "charge": -0.61, "hydrogen_bonds_accepted": 0}, {"atoms": "Si2–Ge3", "group": "GeH₃", "length_ang": 2.404, "bond_order": 0.89, "charge": 0.1}, {"atoms": "Si2–O5", "group": "O", "length_ang": 1.584, "bond_order": 1.01, "charge": -1.07, "hydrogen_bonds_accepted": 2}, {"atoms": "Si2–H9", "group": "H", "length_ang": 1.492, "bond_order": 0.84, "charge": -0.23}]}], "barrier": {"at_25_C_kJ_per_mol": {"ωB97M-V": 32.5, "PBE0-D3(BJ)": 34.5, "r²SCAN-D4": 28.6, "LC-ωPBE-D3(BJ)": 35.3, "ωB97M-V in C-PCM": 29.3}, "range_over_the_methods_kJ_per_mol": 6.7, "that_range_as_percent_of_ωB97M-V's_barrier": 21, "by_ωB97M-V_it_runs": "from the separate reactants to saddle 1", "its_parts_by_ωB97M-V_kJ_per_mol": {"energy_in_a_vacuum": -61.7, "the_continuum": 37.4, "zero_point_energy": 1.5, "thermal_enthalpy": -1.8, "minus_T_times_entropy": 57.0}, "the_same_rise_by_the_structures'_B3LYP-D4_kJ_per_mol": 36.7}, "rates": [{"celsius": 25, "barrier_by_ωB97M-V_kJ_per_mol": 32.5, "log10_of_the_rate_per_second_with_1_mol_per_L_of_etchant": {"ωB97M-V": 7.1, "PBE0-D3(BJ)": 6.7, "r²SCAN-D4": 7.8, "LC-ωPBE-D3(BJ)": 6.6, "ωB97M-V in C-PCM": 7.7}, "log10_of_the_dilute_rate_constant_from_the_separate_reactants_by_ωB97M-V_L_per_mol_s": 7.1}, {"celsius": 80, "barrier_by_ωB97M-V_kJ_per_mol": 43.1, "log10_of_the_rate_per_second_with_1_mol_per_L_of_etchant": {"ωB97M-V": 6.5, "PBE0-D3(BJ)": 6.2, "r²SCAN-D4": 7.1, "LC-ωPBE-D3(BJ)": 6.1, "ωB97M-V in C-PCM": 7.0}}], "no_reactants'_complex": "By ωB97M-V at 25 °C, the lowest that was found lies above both the separate reactants and a saddle or held point that leads on from it, so it's left out, and the path starts from the separate reactants.", "another_path": {"mechanism": "associative: the centre takes a new group, and the bond breaks afterwards", "points": [{"point": "held point 1", "what": "No lower saddle was found for this part, in which Si2–O5 forms. In its place this is the structure relaxed with Si2–O5 held apart, from which DFT falls to the bonded side when it's let go.", "force_left_on_that_bond_eV_per_ang": 0.1, "free_energy_at_25_C_kJ_per_mol": {"ωB97M-V": 42.7, "PBE0-D3(BJ)": 44.8, "r²SCAN-D4": 40.7, "LC-ωPBE-D3(BJ)": 46.4, "ωB97M-V in C-PCM": 46.5}, "energy_without_thermal_terms_by_ωB97M-V_kJ_per_mol": -22.3, "centre": "Si2", "centre's_charge": 0.8, "centre's_neighbours": [{"atoms": "Si2–Ge4", "group": "GeH₃, which leaves", "length_ang": 2.395, "bond_order": 0.97, "charge": 0.21}, {"atoms": "Si2–F1", "group": "F", "length_ang": 1.653, "bond_order": 0.58, "charge": -0.6, "hydrogen_bonds_accepted": 0, "angle_from_the_leaving_atom": 107}, {"atoms": "Si2–Ge3", "group": "GeH₃", "length_ang": 2.397, "bond_order": 0.97, "charge": 0.2, "angle_from_the_leaving_atom": 114}, {"atoms": "Si2–O5", "group": "OH₂", "length_ang": 3.367, "bond_order": 0, "charge": -0.86, "hydrogen_bonds_accepted": 0, "angle_from_the_leaving_atom": 71}, {"atoms": "Si2–H9", "group": "H", "length_ang": 1.483, "bond_order": 0.92, "charge": -0.14, "angle_from_the_leaving_atom": 113}]}, {"point": "intermediate 3", "what": "an adduct", "molecules": "Ge₂SiH₉OF + OH⁻ + 2 H₂O", "free_energy_at_25_C_kJ_per_mol": {"ωB97M-V": 32.3, "PBE0-D3(BJ)": 34.4, "r²SCAN-D4": 29.7, "LC-ωPBE-D3(BJ)": 35.9, "ωB97M-V in C-PCM": 27.0}, "energy_without_thermal_terms_by_ωB97M-V_kJ_per_mol": -35.4, "centre": "Si2", "centre's_charge": 0.81, "centre's_neighbours": [{"atoms": "Si2–Ge4", "group": "GeH₃, which leaves", "length_ang": 2.389, "bond_order": 0.96, "charge": 0.2}, {"atoms": "Si2–F1", "group": "F", "length_ang": 1.712, "bond_order": 0.48, "charge": -0.66, "hydrogen_bonds_accepted": 0, "angle_from_the_leaving_atom": 98}, {"atoms": "Si2–Ge3", "group": "GeH₃", "length_ang": 2.394, "bond_order": 0.96, "charge": 0.19, "angle_from_the_leaving_atom": 118}, {"atoms": "Si2–O5", "group": "OH₂", "length_ang": 2.204, "bond_order": 0.26, "charge": -0.76, "hydrogen_bonds_accepted": 0, "angle_from_the_leaving_atom": 82}, {"atoms": "Si2–H9", "group": "H", "length_ang": 1.48, "bond_order": 0.91, "charge": -0.16, "angle_from_the_leaving_atom": 119}]}, {"point": "saddle 4", "what": "Between the two ends of its descents, H19 moves from O5 to O7 and H20 moves from O7 to O6.", "unstable_mode_per_cm": "840i", "that_mode_mostly_changes": ["O6–H20", "O7–H20"], "free_energy_at_25_C_kJ_per_mol": {"ωB97M-V": 28.0, "PBE0-D3(BJ)": 27.4, "r²SCAN-D4": 20.8, "LC-ωPBE-D3(BJ)": 29.6, "ωB97M-V in C-PCM": 20.8}, "energy_without_thermal_terms_by_ωB97M-V_kJ_per_mol": -32.4, "note": "By ωB97M-V, with the thermal terms, it lies under a neighbouring minimum, and so is no barrier from that side.", "centre": "Si2", "centre's_charge": 0.82, "centre's_neighbours": [{"atoms": "Si2–Ge4", "group": "GeH₃, which leaves", "length_ang": 2.391, "bond_order": 0.95, "charge": 0.19}, {"atoms": "Si2–F1", "group": "F", "length_ang": 1.727, "bond_order": 0.46, "charge": -0.66, "hydrogen_bonds_accepted": 0, "angle_from_the_leaving_atom": 96}, {"atoms": "Si2–Ge3", "group": "GeH₃", "length_ang": 2.397, "bond_order": 0.95, "charge": 0.18, "angle_from_the_leaving_atom": 118}, {"atoms": "Si2–O5", "group": "OH₂", "length_ang": 2.106, "bond_order": 0.3, "charge": -0.76, "hydrogen_bonds_accepted": 0, "angle_from_the_leaving_atom": 84}, {"atoms": "Si2–H9", "group": "H", "length_ang": 1.481, "bond_order": 0.91, "charge": -0.16, "angle_from_the_leaving_atom": 120}], "other_changing_bonds": [{"atoms": "O5–H19", "length_ang": 1.028, "bond_order": 0.66}, {"atoms": "O6–H20", "length_ang": 1.251, "bond_order": 0.41}, {"atoms": "O7–H19", "length_ang": 1.55, "bond_order": 0.19}, {"atoms": "O7–H20", "length_ang": 1.182, "bond_order": 0.47}]}, "intermediate 1", "saddle 2", "intermediate 2", "saddle 3", "the products' complex"], "barrier_at_25_C_kJ_per_mol": {"ωB97M-V": 42.7, "PBE0-D3(BJ)": 44.8, "r²SCAN-D4": 40.7, "LC-ωPBE-D3(BJ)": 46.4, "ωB97M-V in C-PCM": 46.5}}, "net_reaction": {"about": "That bond's reaction with the neutral reagent, between separate molecules in the continuum with no explicit water, each at 1 mol/L but for water, which is pure. Against eight measured equilibria, ωB97M-V's net reactions are 28 kJ/mol (109%) too favourable for the four in which HF replaces a borate's OH, and 6 (47%) off on average for the rest.", "smiles": "F[SiH]([GeH3])[GeH3] + O >> O[SiH](F)[GeH3] + [GeH4]", "free_energy_at_25_C_kJ_per_mol": {"ωB97M-V": -97.0, "PBE0-D3(BJ)": -80.4, "r²SCAN-D4": -93.3, "LC-ωPBE-D3(BJ)": -88.2, "CCSD(T)": -92.5, "ωB97M-V in C-PCM": -101.8}, "energy_without_thermal_terms_by_ωB97M-V_kJ_per_mol": -81.1}, "other_saddles_or_held_points": {"about": "These are the structures' own B3LYP-D4 energies, with no thermal terms, above the separate reactants. None is on the paths above.", "list": [{"between": ["intermediate 2", "an intermediate with the bond broken and a new group on the centre"], "is_a_saddle": true, "energy_kJ_per_mol": -49.1, "changing_bonds_ang": ["Si–O 2.58"]}, {"between": ["the products' complex", "an intermediate with the bond broken and a new group on the centre"], "is_a_saddle": true, "energy_kJ_per_mol": -48.3, "changing_bonds_ang": ["Ge–H 1.86", "O–H 1.24"]}]}, "starts_in_the_search": 8354, "series": ["Si(GeH₃)–GeH₃, with H or F on the centre, in which what changes is the number of F groups on the centre", "SiH(GeH₃)F–GeH₃ with each etchant"], "structures_ang": {"the separate cluster": ["F -0.341 1.748 -1.459", "Si 0.264 0.346 -0.837", "Ge -1.561 -1.177 -0.564", "Ge 1.387 0.869 1.210", "H 1.224 -0.150 -1.858", "H -1.018 -2.527 -0.054", "H -2.564 -0.625 0.467", "H -2.293 -1.404 -1.901", "H 2.007 -0.420 1.783", "H 0.388 1.438 2.236", "H 2.507 1.903 0.978"], "saddle 1": ["F 1.346 3.021 0.678", "Si 0.815 1.546 0.073", "Ge 2.840 0.535 -0.686", "Ge -0.755 2.208 -1.602", "O -2.386 -1.062 0.256", "O -1.792 -1.962 2.438", "O 0.015 -0.703 -0.635", "O 0.754 -2.282 1.646", "H 0.221 0.956 1.292", "H 3.252 -0.651 0.210", "H 4.006 1.552 -0.689", "H 2.677 0.004 -2.126", "H -2.196 1.818 -1.207", "H -0.437 1.527 -2.949", "H -0.728 3.738 -1.828", "H -2.817 -0.205 0.387", "H -2.145 -1.489 1.315", "H -2.279 -2.789 2.565", "H 0.049 -0.914 -1.580", "H -0.957 -0.829 -0.345", "H -0.184 -2.217 1.992", "H 0.702 -1.803 0.796"], "intermediate 1": ["F -0.132 1.993 1.551", "Si -1.168 0.878 0.591", "Ge -0.250 -1.022 1.751", "Ge -2.601 -0.593 -0.878", "O -0.460 1.512 -0.830", "O 0.896 -0.325 -2.341", "O 2.833 -0.596 -0.403", "O 2.600 1.771 1.089", "H -2.376 1.527 1.178", "H -1.381 -1.788 2.488", "H 0.845 -0.734 2.812", "H 0.361 -2.051 0.766", "H -3.488 0.158 -1.931", "H -3.659 -1.451 -0.105", "H -1.882 -1.669 -1.763", "H 0.194 2.208 -0.656", "H 0.312 -1.099 -2.388", "H 0.360 0.351 -1.858", "H 2.147 -0.558 -1.115", "H 2.536 -1.312 0.179", "H 1.649 1.860 1.299", "H 2.661 0.939 0.566"], "saddle 2": ["F 0.758 -0.862 -3.372", "Si -0.110 -0.365 -2.017", "Ge -1.713 -2.112 -1.852", "Ge -1.716 0.762 0.278", "O 1.740 2.143 0.161", "O 0.893 -1.218 1.596", "O 1.163 -0.366 -0.947", "O 2.491 0.844 2.482", "H -0.489 0.970 -2.522", "H -1.504 -3.265 -2.875", "H -3.131 -1.548 -2.088", "H -1.690 -2.749 -0.445", "H -1.649 0.110 1.741", "H -3.244 1.212 0.372", "H -1.100 2.175 0.714", "H 1.612 1.301 -0.332", "H 1.455 -0.522 2.020", "H -0.020 -0.946 1.797", "H 1.019 -0.717 -0.026", "H 0.829 2.424 0.357", "H 2.258 1.410 1.705", "H 2.147 1.320 3.253"], "intermediate 2": ["F 2.198 -2.483 -1.436", "Si 1.090 -1.305 -1.168", "Ge -0.245 -2.050 0.671", "Ge -2.684 0.426 -1.538", "O 1.890 0.085 -0.838", "O 0.016 2.298 -0.652", "O 0.070 1.788 2.044", "O 2.454 0.511 1.703", "H 0.418 -1.126 -2.469", "H -1.170 -0.931 1.179", "H -1.102 -3.267 0.270", "H 0.688 -2.475 1.825", "H -2.379 -1.138 -1.706", "H -3.691 0.488 -2.787", "H -3.848 0.198 -0.458", "H -0.584 1.087 2.192", "H 0.729 1.660 -0.857", "H -0.807 1.833 -0.967", "H 3.175 1.138 1.865", "H -0.025 2.015 1.083", "H 2.186 0.249 0.110", "H 1.621 0.999 1.935"], "saddle 3": ["F 1.496 -1.171 2.184", "Si 0.986 -1.307 0.628", "Ge 2.734 -0.419 -0.737", "Ge -3.100 -1.864 0.975", "O 0.791 3.147 -0.836", "O -0.391 -0.477 0.437", "O -0.324 2.101 1.574", "O -0.629 1.023 -1.845", "H 0.772 -2.767 0.454", "H 4.034 -1.239 -0.593", "H 2.318 -0.440 -2.222", "H 3.045 1.040 -0.345", "H -4.263 -1.645 -0.070", "H -3.129 -3.439 1.063", "H -3.878 -1.518 2.303", "H 1.721 2.874 -0.813", "H 0.084 2.576 0.819", "H -1.460 -1.031 0.660", "H 0.327 2.400 -1.289", "H -0.401 1.181 1.238", "H -0.575 0.440 -1.047", "H -0.158 0.537 -2.538"], "the products' complex": ["F 0.578 -1.556 -3.382", "Si 0.260 -0.487 -2.159", "Ge -2.125 -0.599 -1.889", "Ge -0.857 1.974 1.103", "O 1.077 -0.861 -0.853", "O 0.077 -2.181 1.183", "O 2.683 0.712 0.504", "O 1.844 -0.693 2.799", "H 0.656 0.817 -2.766", "H -2.858 -0.932 -3.212", "H -2.710 0.743 -1.389", "H -2.540 -1.676 -0.860", "H 0.119 2.403 2.213", "H -2.131 2.835 1.185", "H -0.194 2.183 -0.269", "H 0.423 -1.694 0.371", "H -1.226 0.495 1.282", "H -0.822 -1.841 1.304", "H 2.297 1.600 0.488", "H 2.067 0.151 -0.064", "H 1.186 -1.260 2.337", "H 2.195 -0.131 2.073"], "held point 1": ["F 2.938 2.443 -0.856", "Si 1.838 1.408 -0.183", "Ge 0.446 0.663 -1.986", "Ge 0.658 2.646 1.493", "O 0.151 -0.741 1.785", "O -1.835 -2.488 -0.782", "O 0.645 -2.672 -0.162", "O -2.457 -0.574 0.809", "H 2.668 0.320 0.388", "H -1.006 0.476 -1.518", "H 0.467 1.745 -3.088", "H 0.952 -0.658 -2.597", "H 1.178 2.327 2.909", "H 0.849 4.158 1.237", "H -0.849 2.336 1.435", "H 0.450 -1.414 1.131", "H -2.317 -3.302 -0.576", "H -2.253 -1.352 0.156", "H 1.131 -2.315 -0.919", "H -0.353 -2.637 -0.441", "H -0.783 -0.582 1.517", "H -2.519 0.213 0.248"], "intermediate 3": ["F 2.658 2.409 -0.651", "Si 1.611 1.235 0.026", "Ge 0.350 0.751 -1.950", "Ge 0.599 2.611 1.696", "O 0.413 -0.331 1.009", "O -1.822 -2.692 -0.561", "O 0.665 -2.790 -0.027", "O -2.238 -0.482 0.642", "H 2.678 0.289 0.422", "H -1.148 1.070 -1.748", "H 0.835 1.590 -3.157", "H 0.444 -0.737 -2.355", "H 1.108 2.257 3.112", "H 0.888 4.113 1.467", "H -0.935 2.431 1.710", "H 0.622 -1.241 0.649", "H -2.307 -3.426 -0.157", "H -2.129 -1.391 0.146", "H 1.129 -2.742 -0.876", "H -0.350 -2.807 -0.268", "H -0.581 -0.273 0.917", "H -2.488 0.154 -0.045"], "saddle 4": ["F -1.301 2.577 -2.121", "Si -0.564 1.663 -0.854", "Ge -1.294 -0.481 -1.635", "Ge 1.685 2.337 -1.312", "O 0.307 0.688 0.797", "O -0.249 -2.614 1.943", "O -1.301 -0.478 2.431", "O 1.684 -1.625 0.489", "H -1.330 2.326 0.226", "H -2.192 -0.372 -2.892", "H -2.095 -1.260 -0.567", "H -0.092 -1.375 -2.022", "H 2.644 1.125 -1.300", "H 1.835 3.029 -2.688", "H 2.212 3.327 -0.246", "H 0.905 -0.084 0.602", "H 0.050 -3.015 2.772", "H -2.199 -0.510 2.069", "H -0.382 0.295 1.451", "H -0.822 -1.539 2.226", "H 1.532 -1.933 -0.418", "H 0.969 -2.082 1.048"]}, "run_times": ["search by a learned potential (OrbMol-v2) plus a model of solvation, 3 runs (11 to 22 atoms): 18 to 1,217 s each on 16 vCPUs (AMD EPYC).", "convergence of saddles, with the descents to their ends, by B3LYP-D4 in C-PCM water, in PySCF, 7 runs (22 atoms): 280 to 799 s each on 8 vCPUs (AMD EPYC, Intel Xeon).", "relaxation of the lowest candidates by B3LYP-D4 in C-PCM water, in PySCF, 6 runs (22 atoms): 73 to 457 s each on 8 vCPUs (AMD EPYC, Intel Xeon).", "vibrations by B3LYP-D4 in C-PCM water, in PySCF, 10 runs (22 atoms): 428 to 776 s each on 16 vCPUs (AMD EPYC, Intel Xeon).", "def2-TZVPD single points in PySCF, in four functionals in SMD water, and in ωB97M-V also in C-PCM and a vacuum, 17 runs (3 to 22 atoms): 18 to 852 s each on 4 vCPUs (AMD EPYC, Intel Xeon).", "relaxation of the lowest candidates by B3LYP-D4 in C-PCM water, in PySCF, 5 runs (3 to 11 atoms): 17 to 109 s each on 4 vCPUs (AMD EPYC).", "vibrations by B3LYP-D4 in C-PCM water, in PySCF, 5 runs (3 to 11 atoms): 7 to 245 s each on 4 vCPUs (AMD EPYC).", "search by a learned potential (OrbMol-v2) plus a model of solvation, 3 runs (3 to 9 atoms): 10 to 191 s each on 4 vCPUs (AMD EPYC)."]}